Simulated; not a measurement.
{"formula": "C16H16N2O4", "space_group": "P-1", "property": "band gap under pressure", "method": {"name": "r²SCAN+rVV10, from cells of slightly less and more volume with the shape and atoms relaxed, at 0 K", "program": "dft", "known_error": "In our tests of r²SCAN on nine mostly stiff crystals without moments, the gap's dE/d ln V was on average 1.0 eV from the measured one and its dE/dP 7 meV per GPa, though a soft crystal's error per GPa can be many times that."}, "notes": ["Its molecules, chains or layers are only weakly bound to one another, so the modulus, and any slope per GPa, is rough.", "The remaining notes are on the crystal's structure and ground state.", "In a crystal of molecules, the gap in r²SCAN+rVV10 was typically 35 to 45% narrower than by G₀W₀ in our tests."], "caution": "Some of these results are doubtful; see the notes after them.", "structure": {"cell": {"a": 4.393, "b": 4.954, "c": 15.203, "alpha": 90.03, "beta": 83.06, "gamma": 88.91}, "sites": [["C", "2i", 0.0383, 0.4246, 0.2344], ["C", "2i", 0.0374, 0.5729, 0.8522], ["C", "2i", 0.0915, 0.237, 0.087], ["C", "2i", 0.2497, 0.2292, 0.2596], ["C", "2i", 0.2962, 0.0401, 0.1115], ["C", "2i", 0.3323, 0.2392, 0.3508], ["C", "2i", 0.3738, 0.0385, 0.1969], ["C", "2i", 0.3771, 0.9499, 0.536], ["H", "2i", 0.0292, 0.2405, 0.0201], ["H", "2i", -0.0122, 0.4288, 0.6514], ["H", "2i", 0.2014, 0.4227, 0.8701], ["H", "2i", 0.1761, 0.0836, 0.539], ["H", "2i", 0.3118, 0.7457, 0.5201], ["H", "2i", 0.3945, 0.8895, 0.0641], ["H", "2i", 0.405, 0.1059, 0.6642], ["H", "2i", 0.463, 0.1125, 0.7852], ["O", "2i", 0.0919, 0.392, 0.707], ["O", "2i", 0.2299, 0.4264, 0.4027], ["N", "2i", 0.4813, 0.9527, 0.6229]], "relaxed_in": "r²SCAN+rVV10", "starting_structure": "a measured one from the Crystallography Open Database"}, "values": {"gap_slope_with_pressure_meV_per_GPa": -118, "gap_slope_with_log_volume_eV": 1.56, "least_direct_gap_slope_with_log_volume_eV": 0.95, "hydrostatic_bulk_modulus_GPa": 13.3}, "ground_state": {"method": "r²SCAN+rVV10", "program": "dft", "energy_above_hull_meV_per_atom": 163, "band_gap_eV": 3.07, "magnetic_order": "none"}, "notes_on_the_results": {"notes": ["With 2% less and more volume (steps of 0.02 in ln V), and the shape and atoms relaxed, the pressure changes by +0.29 and −0.24 GPa, which is a bulk modulus of 13.3 GPa. Each 1% of volume changes a by 0.80%, b by 0.15% and c by 0.08%, and the angles too.", "The r²SCAN+rVV10 gap changes by −31 meV when squeezed and by +31 meV when stretched, so dE/d ln V is 1.56 eV and dE/dP is −117.8 meV per GPa.", "The least direct gap changes by −19 meV when squeezed and by +19 meV when stretched, so its dE/d ln V is 0.95 eV and its dE/dP is −71.4 meV per GPa.", "A slope of under 1 eV in the volume is within the method's error, so even its sign is unsure.", "The remaining notes are on the crystal's structure and ground state.", "Its volume ends 7% smaller than in the measured structure from which it began. The calculation leaves out thermal and zero-point expansion."]}, "run_times": {"this_property": ["r²SCAN+rVV10 relaxation in a fixed cell, 11 runs (38 atoms, 112 k-points): from 19 s (1 step) to 93 s (9 steps) on 16 vCPUs (Intel Xeon), summing to 8.9 min.", "r²SCAN+rVV10 single point with band energies, 3 runs (38 atoms, 36 k-points, bands at 68 k-points): 13 to 16 s each on 16 vCPUs (Intel Xeon), summing to 44 s.", "Together these used 2.6 vCPU-hours."]}}